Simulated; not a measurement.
{"formula": "CsCuBrCl", "space_group": "Cmcm", "property": "Bader charges", "method": {"name": "r²SCAN+rVV10, with Bader's analysis of the density", "program": "our DFT code", "known_error": "In our tests on over 100 crystals, our DFT code's and VASP's mean charges of an element differed by 0.01 e in the median, and by about 0.3 e at most, in perchlorates, where our DFT code's match a calculation with all the electrons."}, "notes": ["A Bader charge is not an oxidation state: in a salt it's usually smaller, and in an alloy it also counts how the atoms share the space.", "Our own script averages the atoms' charges, and gives any maximum of the density on a bond between two like atoms of a non-metal or metalloid to those atoms.", "The remaining notes are on the crystal's structure and ground state.", "r²SCAN binds monovalent Cu in halides too weakly against divalent Cu and the metal, by 0.3 to 0.5 eV for each Cu atom in our tests against measurement. So it makes the real CuCl, CuBr and CuI unstable, and halides with less Cu too stable.", "r²SCAN+rVV10 puts Cu's and Ag's filled d levels too high, so such a compound's gap is typically 1 to 2 eV too narrow, and can close."], "values": {"mean_charges_e": {"Cs": 0.84, "Cu": 0.57, "Br": -0.66, "Cl": -0.74}, "mean_basin_volumes_Å3": {"Cs": 35.9, "Cu": 15.9, "Br": 37.7, "Cl": 28.1}}, "structure": {"cell": {"a": 4.221, "b": 15.273, "c": 7.292}, "sites": [["Cs", "4c", 0, 0.3708, 0.25], ["Cu", "4c", 0, 0.0973, 0.25], ["Br", "4c", 0, 0.6785, 0.25], ["Cl", "4a", 0, 0, 0]], "relaxed_in": "r²SCAN+rVV10", "starting_structure": "a calculated one, made by putting other elements into a structure from the Materials Project or the Crystallography Open Database and relaxing it with the learned potential PET-OMat"}, "ground_state": {"method": "r²SCAN+rVV10", "program": "our DFT code", "energy_above_hull_meV_per_atom": 20, "magnetic_order": "none"}, "run_times": {"this_property": ["Our DFT code, r²SCAN+rVV10 single point with Bader charges (8 atoms, 160 k-points): 28 s on 4 vCPUs (Intel Xeon)."]}}